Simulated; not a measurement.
{"formula": "CuHg2AlS4", "space_group": "I-4", "property": "point defect", "of": {"defect": "Al vacancy"}, "method": {"name": "r²SCAN supercell at one k-point, searched from several starting structures in PBEsol, corrected for its size, and set against HSE06's band edges", "program": "VASP 6.6.1, with our DFT code for the band edges and the permittivity, and pydefect 0.10.1 for the correction"}, "notes": ["Charges from +1 to −3 were calculated, in a supercell of 48 atoms whose images lie 10.5 Å apart. There, at one mean-value k-point, away from Γ, VASP relaxed 27 defect structures with PBEsol, and then, with r²SCAN, the best at each charge that the defect held. A relaxation stops, often at its first step in the second functional, once it is predicted to gain under 4 meV more in the first or 8 meV in the second, and that gain is counted. One that runs out of steps may have up to 50 meV left. The size correction (after Kumagai and Oba) uses a static permittivity of 14.1 to 19.0 by axis, from our DFT code's perturbation theory with r²SCAN. That functional gives this crystal a direct gap of only 0.50 eV, so the permittivity is a rough one, from a coarse k-mesh that avoids the points of high symmetry.", "At a charge of −1 or above, the vacancy's holes can bond the anions around it in many ways. So further starting structures brought those anions together, or moved one towards the empty site. The most promising new structures, if any, were also relaxed in r²SCAN, and count where it finds them clearly lower. A still lower one isn't ruled out.", "The remaining notes are on the crystal's structure and ground state.", "r²SCAN puts Cu's and Ag's filled d levels too high, so such a compound's gap is typically 0.6 to 1.1 eV too narrow, and can close."], "caution": "Some of these results are doubtful; see the notes after them.", "values": {"host_band_gap_eV": 1.33, "stable_charges": null, "transition_levels": [{"charges": "+1/0", "above_valence_band_eV": null, "below_conduction_band_eV": null}, {"charges": "0/-1", "above_valence_band_eV": null, "below_conduction_band_eV": null}, {"charges": "-1/-2", "above_valence_band_eV": null, "below_conduction_band_eV": null}, {"charges": "-2/-3", "above_valence_band_eV": null, "below_conduction_band_eV": null}], "formation_energy_with_fermi_level_at_valence_band_top_eV": {"+1": 1.45, "0": null, "-1": null, "-2": null, "-3": 4.51}, "formation_energy_with_fermi_level_in_mid_gap_eV": null, "growth_for_these_energies": {"favours_the_defect": "most", "chemical_potentials_from_elements_at_0_K_eV": {"Al": -3.27}, "in_equilibrium_with": ["the phases into which the crystal would decompose, in its place", "elemental S", "solid CuAlS₂ from the Materials Project", "solid Cu₃AlS₄ from our own calculations"]}, "opposite_growth": {"chemical_potentials_from_elements_at_0_K_eV": {"Al": -2.5}, "in_equilibrium_with": ["the phases into which the crystal would decompose, in its place", "elemental Hg", "solid HgS from the Materials Project", "solid HgAl₂S₄ from the Materials Project"], "adds_to_formation_energy_eV": 0.77}, "unpaired_electrons": {"+1": 0, "0": 1, "-1": 0, "-2": 1, "-3": 0}}, "structure": {"cell": {"a": 5.648, "c": 10.938}, "sites": [["Cu", "2a", 0, 0, 0], ["Hg", "2b", 0, 0, 0.5], ["Hg", "2c", 0, 0.5, 0.25], ["Al", "2d", 0, 0.5, 0.75], ["S", "8g", 0.2057, 0.2531, 0.8745]], "relaxed_in": "r²SCAN", "starting_structure": "a calculated one from the Alexandria database"}, "ground_state": {"method": "r²SCAN", "program": "our DFT code", "energy_above_hull_meV_per_atom": 16, "magnetic_order": "none"}, "notes_on_the_results": {"notes": ["Aligned by the mean electrostatic potential, HSE06's valence-band top lies 0.64 eV below r²SCAN's, and its conduction-band bottom 0.18 eV above r²SCAN's, whose gap is 0.51 eV with the supercell's settings. These values leave out spin–orbit coupling, which narrows the ground state's gap by 0.03 eV. Unless it is said below, a deep level stays put while those edges move, so its depth changes by that edge's shift.", "It isn't clear whether one of its orbitals shifts with a band edge from r²SCAN to HSE06, which leaves its level (−2/−3) unsettled.", "At a charge of −3, its 4 nearest S (at first 2.27 Å away) move about 0.1 Å inwards. At a charge of −2, with one unpaired electron and 66% of the atoms' spin on four Cu and three S, its 4 nearest S (at first 2.27 Å away) move about 0.05 Å inwards. At a charge of 0, with one unpaired electron and 59% of the atoms' spin on three Cu and two S, its 4 nearest S (at first 2.27 Å away) move by up to 0.5 Å inwards, and two S have formed a bond of 2.11 Å. At a charge of +1, one S atom nearby moves 1.9 Å, into the empty site, and then has 2 S at 2.10 Å.", "At a charge of −1 it or the atoms near it can rearrange, but the best such structure that was found misses being stable by 0.15 eV where it comes nearest: one S atom nearby moves 1.1 Å towards the site, and then has 1 S at 2.09 Å, while one other S atom moves 0.6 Å.", "These energies put the crystal 16 meV per atom above its competing phases of other formulas, which is within the functional's error, so it is taken as level with them, which narrows the chemical potentials' range or fixes them.", "At a charge of −1 the defect can capture a hole from the valence-band top, which frees 0.81 eV. Its luminescence isn't settled, since its level (0/−1) turns on whether one of its orbitals moves with a band edge, which is in doubt, so these numbers are only for information. The atoms then move, by 22.5 amu^½ Å in mass-weighted distance, and give 0.14 eV to phonons, so the emission peaks at 0.67 eV. Of that relaxation, 0.08 eV is the correction for the cell's size, mostly for the ions' polarisation beyond it. The motion and its forces are only those within the cell. They relax too little within the cell for the phonons' energy to be told from noise, but by a classical estimate the band is 0.20 eV wide at half its height at 300 K. As it came, that energy is 19 meV, for a Huang–Rhys factor of 7.2, which is only for information. The two states' parabolas cross 0.81 eV up, which is the classical barrier to capture without light. Any error in HSE06's gap passes into these energies. This capture is at the level (0/−1), 0.81 eV above the valence-band top and 0.52 eV below the conduction-band bottom. That isn't among the levels above, since the state at a charge of −1 misses being stable by 0.15 eV where it comes nearest. In that state, one S atom nearby moves 1.1 Å towards the site, and then has 1 S at 2.09 Å, while one other S atom moves 0.6 Å.", "The closed shell at a charge of −1 came out unstable beside a stable open one, from whose structure it wasn't started. So a lower form or spin of it may have been missed, and its energy and levels aren't settled. That charge may be the lowest in mid-gap, so the energy there isn't settled. With the Fermi level at the conduction-band bottom, Cu on Al's site and a distant vacancy of Cu together cost 1.1 eV less, so there this vacancy may turn into such a pair.", "These numbers aren't settled, and are only for information. The charges that came out stable are +1, 0, −2 and −3. With the Fermi level at the valence-band top, the formation energy came out at 1.90 eV at a charge of 0, 2.71 eV at −1 and 3.22 eV at −2. Counted from the valence-band top, the runs put the level (+1/0) at 0.45 eV, the level (0/−2) at 0.66 eV and the level (−2/−3) at 1.29 eV. In mid-gap the formation energy came out at 1.89 eV.", "The size correction reaches 1.7 eV, so the energy at a charge of −3 is less sure. Only the nearest neighbours are listed, so longer bonds may be left out."], "on_the_method": {"known_error": "This sort of defect wasn't checked systematically, but donors' levels deeper than 0.1 eV were 0.4 eV from measured ones on average, and anion vacancies' 0.6 eV; formation energies were 0.5 eV off for Schottky and Frenkel pairs, nearly all in halides, and a like calculation of neutral oxygen vacancies was 0.8 eV off."}}, "run_times": {"this_property": ["Our DFT code, r²SCAN single point (8 atoms, 4×4×4 k-mesh): 11 s on 4 vCPUs (Intel Xeon Platinum 8259CL).", "Our DFT code, HSE06 single point with band energies (8 atoms, 5×5×5 k-mesh, bands at 1 k-point): 36 s on 16 vCPUs (AMD EPYC).", "Our DFT code, r²SCAN single point with band energies (8 atoms, 5×5×5 k-mesh, bands at 4 k-points): 7 s on 4 vCPUs (Intel Xeon).", "Our DFT code, r²SCAN DFPT permittivity and Born charges with their ground state (8 atoms, 4×4×4 k-mesh): 10 min on 4 vCPUs (Intel Xeon Platinum 8259CL).", "Our DFT code, r²SCAN DFPT Γ-point phonons with their ground state (8 atoms, 4×4×4 k-mesh): 30 min on 4 vCPUs (Intel Xeon Platinum 8259CL).", "pydefect, finite-size charge corrections, 32 runs: 2 to 4 s each on 4 vCPUs (Intel Xeon), summing to 86 s.", "Its runs, timed or not, include those on the perfect crystal, and any on an element, but not those behind its hull of competing phases."]}}